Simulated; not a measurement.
{"film": "amorphous In–Ga–Zn oxide (In:Ga:Zn = 1:1:4)", "defect": "one added H", "method": "Plane-wave PAW DFT in VASP 6.6.1, with the potentials In_d, Ga_d_GW, Zn, O and H, at 450 eV, in a periodic amorphous cell of about 72 metal atoms, made self-consistent at the one k-point (¼, ¼, ¼). Each run begins with a rough one in PBEsol, which in a charged cell gives a BRMIX warning, as it starts from neutral atoms. Every run is a single point at a structure that r²SCAN relaxed in our DFT code, in a cell that a learned potential had quenched. A defect's structure is a minimum from a search about one site. It needn't be the lowest there, nor its charge the stable one. The cell has one defect for about 100 O, and a uniform background cancels any charge. Its O are matched to the perfect film's by the least movement, which also names any vacant site, and a distance from the defect is from the nearest of that site and its H. r²SCAN and LAK are meta-GGAs, and HSE06 is a screened hybrid. A shift is a core electron's binding energy, as XPS sees it, less its element's mean in the perfect cell. An initial-state shift has no hole, and is that of the depth of r²SCAN's 1s level, for the metals too. A shift with the hole comes from the cost in total energy of taking an electron from one atom's O 1s, In 3d, Ga 2p or Zn 2p shell and out of the cell, while the valence electrons relax, without spin, and the atoms and the other core electrons are held. That cost less the 1s level's depth is set against its mean over eight O, or two atoms of that metal, drawn at random from the perfect cell, and the difference is added to the initial-state shift. A defect's cell is aligned with the perfect one on the levels of the half of the atoms that lie furthest from the defect. The atoms described are any hydroxyl's O, the nearest metal to any H on metal and, where electrons are trapped, the nearby metal or pair of metals whose spheres gain most s electrons in r²SCAN. Beside an H, those must also match the metals that hold the electrons in our DFT code. If that leaves no O or no metal, the most changed one is added, which is that within 4 Å whose 1s level the defect moves most, up or down. In, Ga and Zn count as bonded to O within 2.65, 2.35 and 2.5 Å, and to H within 2.45, 2.2 and 2.25, and H to O within 1.3.", "film's_making": "The film is modelled by 6 cubic, periodic and stoichiometric cells of 156 atoms, with no surface and no hydrogen of their own. A learned potential cooled each from a melt, at 10 K/ps from 1,900 to 700 K, at no pressure. 2 more of this film's cells were dropped for beginning to crystallise. r²SCAN relaxed the cells to zero pressure, though a cube keeps a shear stress of about 1 GPa, and aged them: it put a vacancy (neutral, and +2) or a proton at each O, or a hydride beside each metal atom, relaxed, undid that and relaxed again, and kept any form that was over 0.04 eV lower with no O–O or metal–metal bond. A wider search can still find lower ones. A sputtered or ALD film isn't made so, and its structure may differ.", "known_errors": "An initial-state shift can have the wrong sign beside a defect: in our first 450 or so defects, r²SCAN's hole added 0.4 to 1.0 eV at a hydroxyl, and took 0.3 to 1.0 eV from a metal with trapped electrons, 0.2 ± 0.1 from a hydride's metal and 0.1 ± 0.2 from an O beside a vacancy. Beside a charged defect that was alone, with no free carriers, the shifts would be roughly 0.2 eV higher for each positive charge and lower for each negative one, which can be 100% of them, and that isn't added. The few drawn atoms leave the zero of the shifts with a hole unsure by about 0.04 eV, or 8% of a shift of 0.5 eV. In five defects' cells, a cutoff of 600 eV or four k-points moved r²SCAN's shifts by at most 0.01 eV, or 2% of their mean size. Between gases, such shifts were within about 5% of those of PySCF with all electrons, though each metal had only two or three gases. No larger cell was tried, and no second code has repeated a film.", "lab_check": "Against hydroxyls' measured O 1s shifts in eight crystalline hydroxides and oxyhydroxides, r²SCAN's were 14% (0.16 eV) off on average, mostly too small, which passes our bar of 25%. LAK's and HSE06's were 12% off. In amorphous InGaZnO₄, ZnGa₂O₄ and ZnAl₂O₄, seven separations of O 1s from a metal's line, less the same in that metal's own oxide, were 92% (0.23 eV) off in r²SCAN, which misses that bar, though the sources themselves scatter by 0.1 to 0.3 eV. The shifts of metal–metal bonds in GaSe and InSe had the right sign and were 33% too small, but are too few for a test. No shift at a vacancy or a hydride was checked.", "series": "XPS shifts: added H atoms in amorphous In–Ga–Zn oxide (In:Ga:Zn = 1:1:4)", "cell": {"name": "cell 3, site 83", "atoms_with_no_defect": "In12 Ga12 Zn48 O84", "side_Å": 12.46, "film's_density_g/cm³": 5.7}, "charge": "−1", "hydrogen_is": "H on metal", "atoms_within_4_Å_of_the_defect_or_described_below,_by_their_numbers_in_this_cell,_xyz_in_Å": "H 156: 0.00 0.00 0.00; Zn 53: 0.25 1.21 1.06; Zn 60: -1.79 -0.55 -0.63; Zn 67: 2.01 -1.27 0.64; Zn 34: 0.96 -0.03 -2.47; O 99: 2.20 -0.93 -1.30; O 126: -0.69 -1.31 -2.29; O 124: 1.88 0.19 1.98; O 123: -2.32 1.30 -0.76; O 119: -2.04 -1.46 1.18; O 79: -1.26 1.17 2.42; O 83: 0.53 1.87 -2.32; O 147: 0.90 -2.90 0.54; Zn 56: -0.51 -2.46 1.86; O 121: 0.34 3.11 1.05; Zn 66: -2.61 1.81 1.12; In 3: 0.35 -3.09 -1.50; Zn 45: -1.80 -0.55 3.04; In 2: -1.58 2.38 -2.32; O 104: -0.15 -1.46 3.65", "about_this_form": ["This form came from a search for H on metal, which usually isn't the lowest at this charge: in r²SCAN a hydroxyl beside a metal–metal bond is often lower."], "atoms": [{"line": "O 1s of atom 123", "is": "the most changed O within 4 Å", "neighbours_(and_how_many_O_each_metal_has)": "Zn at 1.93 Å (4 O), Zn at 1.97 Å (4 O), In at 2.04 Å (5 O)", "from_the_defect_Å": 2.77, "in_the_perfect_film": "Zn at 1.96 Å (4 O), Zn at 2.04 Å (4 O), In at 2.12 Å (5 O), Zn at 2.19 Å (4 O)", "moved_from_there_Å": 0.93, "initial-state_shift_in_r²SCAN_eV": -0.58, "of_which_the_change_from_the_perfect_film_eV": -0.79, "shift_with_the_hole_eV": {"r²SCAN": -0.78, "LAK": -0.81, "HSE06": -0.83}}, {"line": "Zn 2p of atom 53", "is": "the nearest metal to an H on metal", "neighbours": "O at 1.91, 2.03 and 2.13 Å; H at 1.63 Å; nearest metal Zn at 2.93 Å", "from_the_defect_Å": 1.63, "in_the_perfect_film": "O at 1.89, 2.01, 2.07 and 2.19 Å; nearest metal Zn at 2.79 Å", "moved_from_there_Å": 0.2, "initial-state_shift_in_r²SCAN_eV": 0.28, "of_which_the_change_from_the_perfect_film_eV": 0.0, "shift_with_the_hole_eV": {"r²SCAN": 0.05, "LAK": 0.02, "HSE06": 0.02}}], "other_atoms_within_4_Å": {"columns": "the atom (and its neighbours), its distance from the defect in Å, its initial-state shift in r²SCAN, and the change in that from the perfect film, in eV", "rows": ["Zn 60 (4 O and 1 H, was 4 O) 1.98 0.04 -0.18", "Zn 67 (4 O) 2.46 -0.01 -0.14", "Zn 34 (4 O) 2.65 -0.37 0.00", "O 99 (GaZn2) 2.72 -0.40 -0.16", "O 126 (InGaZn2) 2.72 0.27 -0.11", "O 124 (In2Zn2) 2.73 0.40 -0.38", "O 119 (Zn5, was Zn4) 2.77 -0.33 -0.07", "O 79 (Zn4) 2.97 -0.11 -0.10", "O 83 (InGaZn) 3.02 -0.28 0.07", "O 147 (In2Zn2) 3.08 0.07 -0.03", "Zn 56 (4 O) 3.13 -0.02 0.04", "O 121 (GaZn2) 3.31 -0.60 -0.01", "Zn 66 (4 O) 3.37 -0.42 -0.24", "In 3 (5 O) 3.45 0.34 -0.01", "Zn 45 (4 O) 3.57 0.17 -0.03", "In 2 (5 O) 3.69 -0.23 -0.28", "O 104 (InZn3) 3.93 0.20 -0.04"]}, "initial-state_shifts_in_r²SCAN_of_the_cell's_84_O": {"mean_change_from_the_perfect_film_of_the_10_within_4_Å_eV": -0.16, "greatest_eV": {"here": 0.81, "at_the_same_sites_in_the_perfect_film": 0.78}, "number_over_+0.8_eV": {"here": 1, "at_the_same_sites_in_the_perfect_film": 0}}, "rough_addition_to_the_shifts_beside_the_defect_if_it_were_alone,_with_no_background_or_free_carriers,_as_a_point_charge_in_the_film's_calculated_static_permittivity_eV": -0.22, "mean_seconds_for_one_hole_on_16_vCPUs,_with_the_last_two_starting_from_r²SCAN's_orbitals": {"the start in PBEsol": 230, "r²SCAN": 363, "LAK": 362, "HSE06": 2432}, "run_times": ["r²SCAN ground state, with core levels and field gradients, in VASP, 2 runs (156 to 157 atoms): 456 to 556 s each on 16 vCPUs (AMD EPYC).", "single points with a core hole in r²SCAN, then LAK, then HSE06, in VASP, 2 runs (157 atoms): 2,903 to 3,875 s each on 16 vCPUs (AMD EPYC, Intel Xeon).", "LAK ground state, with core levels and field gradients, in VASP (157 atoms): 534 s on 16 vCPUs (Intel Xeon).", "HSE06 ground state, with core levels and field gradients, in VASP (157 atoms): 3,227 s on 16 vCPUs (AMD EPYC)."]}